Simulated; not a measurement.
{"formula": "Ni3Se2", "space_group": "R32", "property": "phonon-limited electrical resistivity", "method": {"name": "Harmonic phonons and their coupling to the electrons by linear response in r²SCAN, without spin–orbit coupling, and then the Boltzmann equation, whose result our own script scales to the converged plasma energy", "program": "dft", "known_error": "In our tests it gave 0.35 to 1.6 times the measured resistivities of 37 compounds, and typically 0.85 times."}, "notes": ["The mesh of phonons stands for a supercell 13 Å wide. The electrons' smearing of 0.4 eV, with which the phonons were calculated, can hide a weak charge-density wave. For the sums over the Fermi surface, the phonons and their coupling were interpolated onto a much denser mesh.", "The resistivity that is given without an axis is the inverse of the conductivity's mean over directions, the mean free path is a mean too, and the plasma energy a root mean square.", "In our tests on 20 superconductors, λ in r²SCAN was typically 1.5 times the value inferred from experiment."], "caution": "Some of these results are doubtful; see the notes after them.", "structure": {"cell": {"a": 5.978, "c": 7.202}, "sites": [["Ni", "9d", 0.2473, 0, 0], ["Se", "6c", 0, 0, 0.2575]], "relaxed_in": "r²SCAN", "starting_structure": "a measured one from the Crystallography Open Database"}, "values": {"resistivity_300K_microohm_cm": 17, "resistivity_by_axis_300K_microohm_cm": {"a": 16, "c": 18}, "resistivity_rise_300K_percent_per_K": 0.37, "resistivity_77K_microohm_cm": 2.2, "resistivity_of_8nm_wire_along_best_of_three_axes_300K_microohm_cm": 35, "current_weighted_mean_free_path_300K_nm": 12, "drude_lifetime_300K_fs": 27, "electronic_thermal_conductivity_by_wiedemann_franz_300K_W_per_m_K": 44, "plasma_energy_eV": 3.3, "plasma_energy_by_axis_eV": {"a": 3.3, "c": 3.3}, "root_mean_square_fermi_speed_1e6_m_per_s": 0.37, "states_of_both_spins_at_fermi_level_per_eV_per_atom": 0.44, "electron_phonon_coupling_lambda": 0.15, "transport_electron_phonon_coupling": 0.16, "phonon_energy_below_which_half_of_the_transport_coupling_lies_meV": 21, "phonon_energy_below_which_half_of_the_resistivity_at_77K_lies_meV": 17}, "ground_state": {"method": "r²SCAN", "program": "dft", "energy_above_hull_meV_per_atom": 0, "magnetic_order": "none"}, "notes_on_the_results": {"notes": ["In μΩ cm, the resistivity is 1207 times the transport coupling, λ_tr, over the square of the plasma energy in eV, times 0.94 for how fully 300 K excites the phonons, and times 1.00 for the rest: the current favours the states that scatter least, and the bands change within kT of the Fermi level. The rise with temperature and the value at 77 K are by Ziman's formula, which at 77 K lay 10 to 80% above the full Boltzmann equation in our tests.", "The wire is a square one along a, the best of three directions at right angles, whose walls scatter every electron diffusely. Wires in other directions may differ: in our two tests on cubic metals, they gave up to 7% more in NiAl, and about twice as much in ReO₃.", "The mean free path isn't scaled to the converged plasma energy, and its convergence with the mesh for the Fermi surface wasn't checked. With an eighth of the points on the mesh for the Fermi surface, the resistivity comes out 1% higher, and the wire's differs by 1%. The full mesh's density of states is within 3% of the converged one. The phonons' own mesh wasn't refined. The phonons were calculated directly at none of the wavevectors that would double the primitive cell, so an instability there could be missed."]}, "run_times": {"this_property": ["r²SCAN single point, 2 runs (5 atoms): 5 s (128 k-points) and 16 s (1,372 k-points) on 4 vCPUs (AMD EPYC).", "r²SCAN relaxation (5 atoms, 500 k-points, 4 steps): 15 s on 4 vCPUs (AMD EPYC).", "r²SCAN DFPT electron–phonon coupling with its ground state, Boltzmann resistivity and Eliashberg equations (5 atoms, 9×9×9 k-mesh, 3×3×3 q-mesh, 20×20×20 fine k- and q-mesh): 51 min on 60 vCPUs (AMD EPYC).", "Together these used 52 vCPU-hours."]}}